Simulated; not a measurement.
{"film": "amorphous In–Ga–Zn oxide (In:Ga:Zn = 2:1:2)", "defect": "an oxygen vacancy", "method": "Plane-wave PAW DFT in VASP 6.6.1, with the potentials In_d, Ga_d_GW, Zn, O and H, at 450 eV, in a periodic amorphous cell of about 72 metal atoms, made self-consistent at the one k-point (¼, ¼, ¼). Each run begins with a rough one in PBEsol, which in a charged cell gives a BRMIX warning, as it starts from neutral atoms. Every run is a single point at a structure that r²SCAN relaxed in our DFT code, in a cell that a learned potential had quenched. A defect's structure is a minimum from a search about one site. It needn't be the lowest there, nor its charge the stable one. The cell has one defect for about 100 O, and a uniform background cancels any charge. Its O are matched to the perfect film's by the least movement, which also names any vacant site, and a distance from the defect is from the nearest of that site and its H. r²SCAN and LAK are meta-GGAs, and HSE06 is a screened hybrid. A quadrupole coupling, as NMR sees it, is C_Q = eQV_zz/h, where V_zz is the largest principal value in size of the electric field gradient at the nucleus, with the atoms at rest and no spin. η is that tensor's asymmetry, from 0 to 1, and near 1 the sign of C_Q means little. Q is 2.85783 for ²H, −25.58 for ¹⁷O, 772 for ¹¹⁵In, 107 for ⁷¹Ga and 122 for ⁶⁷Zn, in mb (Pyykkö, Mol. Phys. 116, 1328, 2018), the last good to 8%. The cores are frozen, so their polarisation is left out. The atoms described are any H, any hydroxyl's O, the nearest metal to any H on metal and, where electrons are trapped, the nearby metal or pair of metals whose spheres gain most s electrons in r²SCAN. Beside an H, those must also match the metals that hold the electrons in our DFT code. If that leaves no O or no metal, the most changed one is added, which is that within 4 Å whose 1s level the defect moves most, up or down. In, Ga and Zn count as bonded to O within 2.65, 2.35 and 2.5 Å, and to H within 2.45, 2.2 and 2.25, and H to O within 1.3. Sites with no such form, which can be most of them, give no value. Two sites that lead to one form count once, and a quantity is over those that have it in all its methods.", "film's_making": "The film is modelled by 7 cubic, periodic and stoichiometric cells of 161 atoms, with no surface and no hydrogen of their own. A learned potential cooled each from a melt, at 10 K/ps from 1,900 to 700 K, at no pressure. 1 more of this film's cells was dropped for beginning to crystallise. r²SCAN relaxed the cells to zero pressure, though a cube keeps a shear stress of about 1 GPa, and aged them: it put a vacancy (neutral, and +2) or a proton at each O, or a hydride beside each metal atom, relaxed, undid that and relaxed again, and kept any form that was over 0.04 eV lower with no O–O or metal–metal bond. A wider search can still find lower ones. A sputtered or ALD film isn't made so, and its structure may differ.", "known_errors": "Against PySCF's r²SCAN with all electrons in 11 small molecules, the gradients at In, Ga and Zn were on average 10 to 12% too small with the usual potentials, and 2 to 4% with semicore ones, which free the next s and p shells. With either they were about 4% too small at O, and 3% too large at H. In four cells of amorphous InGaZnO₄, semicore potentials raised In's by 10%, Ga's by 9% and Zn's by 4%. No value here is corrected for that. In five defects' cells with the usual potentials, a cutoff of 600 eV or four k-points moved an element's in r²SCAN by under 1% on average. No larger cell was tried, and no second code has repeated a film.", "lab_check": "Against seven measured couplings of Zn, Ga and O in crystalline oxides and hydroxides, r²SCAN's median miss was 20%, which misses our bar of 15%, LAK's 20% and HSE06's 18%. r²SCAN's were 20 to 26% too small at three Ga, 43% at the one Zn, and up to 17% too large at three O. With semicore potentials, which we tried afterwards, its median miss was 18%. We found none at In or H, or in a film.", "summary_of": "Quadrupole couplings", "density_g/cm³": 6.03, "cells": 7, "the size of ¹¹⁵In's C_Q at a metal with a share of the trapped electrons at charge 0, in MHz": {"values": 20, "how_many_of_those_are_of_a_form_that": {"is shallow in r²SCAN, and may ionise in a larger cell": 5}, "mean": {"r²SCAN": 202, "LAK": 206, "HSE06": 216}, "standard_deviation": {"r²SCAN": 90, "LAK": 91, "HSE06": 96}, "most": {"r²SCAN": 368, "LAK": 374, "HSE06": 394}, "mean_by_the_atom's_neighbours,_or_for_a_hydroxyl's_H_by_its_O's": {"3 O (3 values)": {"r²SCAN": 313, "LAK": 316, "HSE06": 334}, "4 O (12 values)": {"r²SCAN": 196, "LAK": 201, "HSE06": 210}, "5 O (5 values)": {"r²SCAN": 149, "LAK": 153, "HSE06": 159}}}, "the size of ¹¹⁵In's C_Q at the most changed metal within 4 Å at charge +2, in MHz": {"values": 15, "how_many_of_those_are_of_a_form_that": {"leaves a lasting rearrangement of the film": 6, "lies over another that a wider search found at its site": 3}, "mean": {"r²SCAN": 318, "LAK": 313, "HSE06": 338}, "standard_deviation": {"r²SCAN": 118, "LAK": 115, "HSE06": 125}, "least": {"r²SCAN": 135, "LAK": 133, "HSE06": 142}, "most": {"r²SCAN": 635, "LAK": 623, "HSE06": 675}, "mean_by_the_atom's_neighbours,_or_for_a_hydroxyl's_H_by_its_O's": {"4 O (6 values)": {"r²SCAN": 385, "LAK": 379, "HSE06": 410}, "5 O (6 values)": {"r²SCAN": 294, "LAK": 291, "HSE06": 313}, "6 O (3 values)": {"r²SCAN": 229, "LAK": 226, "HSE06": 243}}}, "the size of ¹⁷O's C_Q at the most changed O within 4 Å at charge +2, in MHz": {"values": 31, "how_many_of_those_are_of_a_form_that": {"leaves a lasting rearrangement of the film": 12, "lies over another that a wider search found at its site": 7}, "mean": {"r²SCAN": 3.63, "LAK": 3.4, "HSE06": 3.8}, "standard_deviation": {"r²SCAN": 1.43, "LAK": 1.33, "HSE06": 1.47}, "least": {"r²SCAN": 1.49, "LAK": 1.27, "HSE06": 1.72}, "most": {"r²SCAN": 6.18, "LAK": 5.72, "HSE06": 6.45}, "mean_by_the_atom's_neighbours,_or_for_a_hydroxyl's_H_by_its_O's": {"In2Ga (3 values)": {"r²SCAN": 3.76, "LAK": 3.51, "HSE06": 3.95}, "In2GaZn (5 values)": {"r²SCAN": 2.8, "LAK": 2.63, "HSE06": 2.94}, "In2Zn2 (3 values)": {"r²SCAN": 3.0, "LAK": 2.8, "HSE06": 3.16}, "In3Zn (3 values)": {"r²SCAN": 2.1, "LAK": 1.92, "HSE06": 2.28}, "InGaZn (4 values)": {"r²SCAN": 5.2, "LAK": 4.81, "HSE06": 5.42}}}, "the size of ¹⁷O's C_Q at the most changed O within 4 Å at charge 0, in MHz": {"values": 27, "how_many_of_those_are_of_a_form_that": {"is shallow in r²SCAN, and may ionise in a larger cell": 5, "leaves a lasting rearrangement of the film": 1}, "mean": {"r²SCAN": 3.54, "LAK": 3.32, "HSE06": 3.7}, "standard_deviation": {"r²SCAN": 1.29, "LAK": 1.19, "HSE06": 1.35}, "least": {"r²SCAN": 0.67, "LAK": 0.63, "HSE06": 0.68}, "most": {"r²SCAN": 5.44, "LAK": 5.03, "HSE06": 5.69}, "mean_by_the_atom's_neighbours,_or_for_a_hydroxyl's_H_by_its_O's": {"Ga2Zn (4 values)": {"r²SCAN": 4.39, "LAK": 4.11, "HSE06": 4.56}, "In2GaZn (5 values)": {"r²SCAN": 2.38, "LAK": 2.27, "HSE06": 2.5}, "In2Zn2 (4 values)": {"r²SCAN": 2.92, "LAK": 2.79, "HSE06": 3.06}, "InGa2 (3 values)": {"r²SCAN": 4.77, "LAK": 4.5, "HSE06": 4.93}}}, "the size of ⁶⁷Zn's C_Q at a metal with a share of the trapped electrons at charge 0, in MHz": {"values": 11, "how_many_of_those_are_of_a_form_that": {"is shallow in r²SCAN, and may ionise in a larger cell": 1, "leaves a lasting rearrangement of the film": 1}, "mean": {"r²SCAN": 23.6, "LAK": 24.4, "HSE06": 24.4}, "standard_deviation": {"r²SCAN": 10.0, "LAK": 10.1, "HSE06": 10.0}, "most": {"r²SCAN": 43.5, "LAK": 44.2, "HSE06": 44.3}}, "the size of ⁶⁷Zn's C_Q at the most changed metal within 4 Å at charge +2, in MHz": {"values": 12, "how_many_of_those_are_of_a_form_that": {"leaves a lasting rearrangement of the film": 5, "lies over another that a wider search found at its site": 1}, "mean": {"r²SCAN": 29.2, "LAK": 29.6, "HSE06": 29.9}, "standard_deviation": {"r²SCAN": 13.5, "LAK": 13.6, "HSE06": 13.5}, "least": {"r²SCAN": 17.6, "LAK": 17.9, "HSE06": 18.4}, "most": {"r²SCAN": 52.2, "LAK": 52.8, "HSE06": 53.2}, "mean_by_the_atom's_neighbours,_or_for_a_hydroxyl's_H_by_its_O's": {"3 O (3 values)": {"r²SCAN": 50.7, "LAK": 51.4, "HSE06": 51.4}, "4 O (9 values)": {"r²SCAN": 22.0, "LAK": 22.4, "HSE06": 22.8}}}, "the size of ⁷¹Ga's C_Q at a metal with a share of the trapped electrons at charge 0, in MHz": {"values": 15, "how_many_of_those_are_of_a_form_that": {"is shallow in r²SCAN, and may ionise in a larger cell": 1, "leaves a lasting rearrangement of the film": 1}, "mean": {"r²SCAN": 17.6, "LAK": 18.7, "HSE06": 18.5}, "standard_deviation": {"r²SCAN": 4.4, "LAK": 4.9, "HSE06": 4.7}, "least": {"r²SCAN": 10.3, "LAK": 11.0}, "most": {"r²SCAN": 23.8, "LAK": 24.9, "HSE06": 25.4}}, "the size of ⁷¹Ga's C_Q at the most changed metal within 4 Å at charge +2, in MHz": {"values": 4, "how_many_of_those_are_of_a_form_that": {"lies over another that a wider search found at its site": 3, "leaves a lasting rearrangement of the film": 1}, "mean": {"r²SCAN": 22.7, "LAK": 22.7, "HSE06": 23.6}, "standard_deviation": {"r²SCAN": 8.1, "LAK": 8.2, "HSE06": 8.6}, "least": {"r²SCAN": 18.1, "LAK": 18.0, "HSE06": 18.6}, "most": {"r²SCAN": 34.9, "LAK": 35.0, "HSE06": 36.4}}}